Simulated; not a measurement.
{"formula": "BaSnF6", "space_group": "R-3", "property": "relaxed structure and formation energy", "method": {"name": "r²SCAN", "program": "dft", "known_error": "On oxides and halides in our tests, it missed measured formation enthalpies by 0.07 eV per atom and volumes by 1% on average. Its competing phases and elements may have used one too. Put on one zero, their energies agreed within 0.13 meV per atom in nine of ten, but about one magnetic run in fifty ended in another state."}, "notes": ["A learned potential took the relaxation's first steps, and DFT finished it. No distortion of lower symmetry was looked for, except any that an order of spins or orbitals brings, so the crystal may be unstable against one.", "The values with spin–orbit coupling rest on a further run, with no atom moved. All the others leave it out.", "The hull is built from a list of measured and predicted phases of these elements, in the same method. Most of those were relaxed by a learned potential and then loosely by DFT, which in a few left the potential's cell as it was.", "The formation energy is relative to bcc Ba, grey Sn and F₂ molecules.", "The gap of a halide in r²SCAN is typically 25 to 35% too narrow, by our tests."], "structure": {"cell": {"a": 7.407, "c": 7.383}, "sites": [["Ba", "3a", 0, 0, 0], ["Sn", "3b", 0, 0, 0.5], ["F", "18f", 0.0669, 0.2346, 0.6657]], "relaxed_in": "r²SCAN", "before_relaxation": {"source": "a calculated one from the Materials Project", "space_group": "R-3", "cell": {"a": 7.403, "c": 7.406}, "sites": [["Ba", "3a", 0, 0, 0], ["Sn", "3b", 0, 0, 0.5], ["F", "18f", 0.0643, 0.2349, 0.6655]]}}, "values": {"formation_energy_eV_per_atom": -3.37, "energy_above_hull_meV_per_atom": 0, "cohesive_energy_eV_per_atom": 4.69, "band_gap_eV": 6.38, "gap_is_direct": true, "least_direct_gap_eV": 6.38, "density_g_per_cm3": 5.25, "volume_Å3_per_atom": 14.62, "magnetic_order": "none", "formation_energy_with_spin_orbit_eV_per_atom": -3.367, "band_gap_with_spin_orbit_eV": 6.39, "least_direct_gap_with_spin_orbit_eV": 6.39, "dimensions_of_bonding": 3, "is_polar": false, "nearest_neighbours_Å": {"Sn–F": 1.97, "Ba–F": 2.8}, "neighbours": {"Ba": "12 F (6 at 2.80 and 6 at 2.92 Å) [BaF₁₂ cuboctahedron]", "Sn": "6 F at 1.97 Å [SnF₆ octahedron, angles 86 to 94°]", "F": "1 Sn at 1.97 Å and 2 Ba at 2.80 and 2.92 Å"}, "shortest_distances_of_other_pairs_Å": {"Ba–Sn": 3.69}, "lowest_mixture_of_other_formulas": [{"formula": "Ba2SnF8", "space_group": "C2/m", "share_of_atoms": 0.688, "formation_energy_eV_per_atom": -3.557, "structure_is_from": "Alexandria"}, {"formula": "SnF4", "space_group": "I4/mmm", "share_of_atoms": 0.312, "formation_energy_eV_per_atom": -2.623, "structure_is_from": "the Materials Project"}], "energy_above_that_mixture_meV_per_atom": -105}, "notes_on_the_results": {"notes": ["Through its 12 F, Ba shares faces with 2 Sn, edges with 6 Ba, and corners with 6 Sn. Through its 6 F, Sn shares faces with 2 Ba, and corners with 6 Ba.", "Another structure of this formula, one built by analogy with a form of BaPbF₆, in space group R-3m, lies 6 meV per atom above the crystal.", "The relaxed crystal is itself among the listed phases, one from the Materials Project, and the Materials Project or the COD lists a sample in its space group.", "No moments survive from a start with parallel spins.", "The band gap is direct, at Γ."]}, "run_times": {"relaxation_and_ground_state": ["r²SCAN single point, 3 runs (8 atoms): from 6 s (54 k-points) to 8 s (320 k-points) on 4 vCPUs (AMD EPYC), summing to 22 s.", "r²SCAN relaxation (8 atoms, 81 k-points, 6 steps): 9 s on 4 vCPUs (AMD EPYC).", "r²SCAN single point with band energies, 2 runs (8 atoms, 81 k-points): 7 s (bands at 3 k-points) and 9 s (bands at 108 k-points) on 4 vCPUs (AMD EPYC).", "r²SCAN+SOC single point with band energies (8 atoms, 54 k-points, bands at 9 k-points): 12 s on 4 vCPUs (AMD EPYC).", "Together these used 3.9 vCPU-minutes."]}}